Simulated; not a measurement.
{"formula": "InAs", "space_group": "F-43m", "property": "refractive index and optical absorption", "method": {"name": "r²SCAN+rVV10 by independent particles, moved to HSE06's gap, without excitons, local fields, phonons or spin–orbit coupling", "program": "dft"}, "caution": "Some of these results are doubtful; see the notes after them.", "structure": {"cell": {"a": 6.083}, "sites": [["In", "4a", 0, 0, 0], ["As", "4c", 0.25, 0.25, 0.25]], "relaxed_in": "r²SCAN+rVV10", "starting_structure": "a measured one from the Crystallography Open Database"}, "values": {"refractive_index_at_589_nm": null, "onset_of_direct_absorption_at_1_per_μm_eV": null}, "measured": ["The measured electronic permittivity is 12.25, at 300 K (quoted by Skelton et al., arXiv:2005.00277, 2020).", "The measured refractive index is 3.42, for light of 10 μm (quoted by Durvasula and Murarka, GACIAC HB-84-01, 1984).", "An index that is measured with visible or near-infrared light lies above its long-wavelength limit, and the more so the nearer the light is to the gap."], "ground_state": {"method": "r²SCAN+rVV10", "program": "dft", "energy_above_hull_meV_per_atom": 0, "magnetic_order": "none"}, "notes_on_the_results": {"notes": ["The unshifted direct gap is under 0.15 eV. The dipoles grow as one over that gap, and a shift doesn't shrink them, so the absorption near the edge can be far too high. So none of the figures in these notes is given as a value.", "Optical spectrum by independent particles, in the DFT code with r²SCAN+rVV10, without excitons, local fields, phonons or spin–orbit coupling. Every transition is moved up by 0.30 eV, which makes the least direct gap 0.43 eV, as in HSE06. That is also its band gap.", "The transition across r²SCAN+rVV10's least direct gap, at Γ, is allowed: its Kane energy 2|p|²/m is 15 eV, as a mean over polarisations. That is summed over the 3 transitions within about 0.03 eV of the lowest.", "Averaged over polarisations, absorption reaches 1 per μm (10⁴ cm⁻¹) at 0.49 eV, which is 0.07 eV above the band gap of 0.43 eV, and 10 per μm at 2.04 eV. At 589 nm (2.10 eV) it is 11 per μm.", "Up to 7 eV, the mean ε₂ has peaks of 13 at 2.7 eV, 28 at 4.6 eV and 10 at 6.1 eV.", "With the ions held, the mean permittivity is 12.22 in the static limit, for a long-wave index of 3.50. At 589 nm the refractive index is 3.85. That photon's energy lies above the direct gap, so the index there is the real part of a complex one, and can change fast with the wavelength. The index rises by 0.7262 from 656 to 486 nm, for an Abbe number of 3.9, which doesn't count, since the crystal absorbs at or near those wavelengths.", "Sunlight (AM1.5G) offers 66.8 mA/cm² above the band gap of 0.43 eV, of which a film 500 nm thick on a mirror, with no reflection at its front, absorbs 63.8. With only the radiative loss of a perfect absorber with that gap, the film's efficiency would be 10.5%.", "The shift exceeds the gap that it corrects, so the strength of the absorption near the edge is uncertain.", "The remaining notes are on the crystal's structure and ground state.", "In r²SCAN+rVV10, a gap as narrow as this crystal's is often half the real one, or less."], "on_the_method": {"known_error": "Our tests don't cover a spectrum that fails its checks."}}, "run_times": {"this_property": ["HSE06 single point with band energies, 2 runs (2 atoms, 7×7×7 k-mesh): 31 s (bands at 1 k-point) and 31 s (bands at 2 k-points) on 16 vCPUs (Intel Xeon).", "r²SCAN+rVV10 single point with independent-particle optics, 2 runs (2 atoms, 8×8×8 k-mesh): 5 s (1 k-point for the optics, 4 empty bands) and 14 s (11 empty bands) on 4 vCPUs (Intel Xeon).", "Together these used 18 vCPU-minutes."]}}